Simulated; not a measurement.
{"formula": "FeNi3", "space_group": "Pm-3m", "property": "dilute substitutional solute", "of": {"solute": "Y"}, "method": {"name": "r²SCAN supercell, relaxed in a fixed cell and corrected for its strain", "program": "dft", "known_error": "In pure non-magnetic metals, plain r²SCAN missed 22 measured heats of solution by 0.13 eV on average and up to 0.5, 32 changes of volume by 0.6 Å³ and up to 3.8, with transition metals' the worst, and 18 bindings with a vacancy by 0.07 eV and up to 0.2, and all three heats at saturation were 0.3 to 0.7 eV too high; no compound was checked; no magnet was checked in this functional."}, "notes": ["One atom of Y took the place of one of Fe or Ni in a ferromagnetic supercell of 64 atoms that repeats every 9.9 Å, and the atoms were relaxed in the fixed cell. Each of two unlike sites was calculated.", "No site between the atoms was calculated. Each relaxation kept its starting symmetry, so a lower form with less would have been missed. Zero-point motion and the entropy of vibrations are left out.", "The remaining notes are on the crystal's structure and ground state.", "r²SCAN can give a metal moments that are too large, or that the real one lacks, and can choose the wrong order."], "caution": "Some of these results are doubtful; see the notes after them.", "values": {"replaces": "Fe", "heat_of_solution_from_its_element_eV": 0.41, "chemical_potential_of_the_replaced_atom_for_that_heat_from_its_element_eV": -0.51, "heat_of_solution_at_saturation_eV": 1.86, "change_of_volume_Å3_per_solute_atom": 12.5}, "structure": {"cell": {"a": 3.514}, "sites": [["Fe", "1a", 0, 0, 0], ["Ni", "3c", 0, 0.5, 0.5]], "relaxed_in": "r²SCAN", "starting_structure": "a measured one from the Crystallography Open Database"}, "ground_state": {"method": "r²SCAN", "program": "dft", "energy_above_hull_meV_per_atom": 0, "magnetic_order": "ferromagnetic"}, "notes_on_the_results": {"notes": ["Its heat of solution on Fe is 0.41 eV, counted from hcp Y (space group P6_3/mmc, ferromagnetic in r²SCAN, unlike the real metal; the moments lower it by about 40 meV per atom). That is for the growth of the host that favours the solute most, with a chemical potential, counted from the element at 0 K, of −0.51 eV for Fe, in equilibrium with solid FeNi₈ from Alexandria. It would be 2.09 eV on Ni, in the growth that favours each. At saturation the heat on Fe is 1.86 eV, with chemical potentials, counted from the elements at 0 K, of −1.03 eV for Y and −0.09 eV for Fe, in equilibrium with solid YNi₅ from the Materials Project and solid YFeNi₄ (structure by analogy). The higher that is, the less dissolves.", "Relaxing moves the nearest atoms: 12 Ni by 0.11 Å outwards on average. By the cell's stress and the host's bulk modulus, each atom of Y would swell the crystal by 12.5 Å³, or 115% of a mean atom's volume. For the fixed cell's strain, 0.10 eV has been taken off its energy there. For so large a misfit, larger cells changed the heats by up to 0.2 eV in our tests. The Y has next to no moment. It changes the crystal's net moment by −4.81 μB."]}, "run_times": {"this_property": ["Choice of a supercell: 2 s on 16 vCPUs (Intel Xeon).", "r²SCAN single point, 3 runs (4 atoms, 3,456 k-points, spin-polarised): 9 to 12 s each on 4 vCPUs (AMD EPYC), summing to 31 s.", "r²SCAN single point, 2 runs (64 atoms, 6×6×6 k-mesh, spin-polarised): 91 s to 3.5 min each on 16 vCPUs (AMD EPYC).", "r²SCAN relaxation in a fixed cell, 4 runs (64 atoms, 3×3×3 k-mesh, spin-polarised): from 37 s (4 steps) to 70 s (5 steps) on 16 vCPUs (AMD EPYC), summing to 3.5 min.", "Together these used 2.3 vCPU-hours.", "Its runs, timed or not, include those on the perfect crystal, but not any shared ones behind its elements' energies and its competing phases."]}}